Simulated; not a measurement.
{"formula": "CsAgSe", "space_group": "Cmcm", "property": "refractive index and optical absorption", "method": {"name": "r²SCAN+rVV10 by independent particles, moved to HSE06's gap, without excitons, local fields, phonons or spin–orbit coupling", "program": "dft", "known_error": "In our tests on 54 crystals with direct gaps over 1.2 eV, it missed the refractive index measured below the gap by 3% on average, while Abbe numbers were about a quarter too high, and absorption near the edge was often only half the measured."}, "notes": ["The onsets share the error of HSE06's gap. In our tests on 80 compounds of Cu or Ag, HSE06 missed the measured gap by 0.35 eV on average, and was usually too narrow.", "The remaining notes are on the crystal's structure and ground state.", "r²SCAN+rVV10 puts Cu's and Ag's filled d levels too high, so such a compound's gap is typically 0.6 to 1.1 eV too narrow, and can close."], "structure": {"cell": {"a": 5.178, "b": 16.104, "c": 5.543}, "sites": [["Cs", "4c", 0, 0.3492, 0.25], ["Ag", "4a", 0, 0, 0], ["Se", "4c", 0, 0.128, 0.25]], "relaxed_in": "r²SCAN+rVV10", "starting_structure": "a calculated one from the Open Quantum Materials Database"}, "values": {"refractive_index_at_long_wavelengths": 2.07, "electronic_permittivity": 4.29, "refractive_index_at_589_nm": 2.21, "refractive_index_at_589_nm_by_polarisation": {"along a": 1.93, "along b": 2.29, "along c": 2.4}, "birefringence_at_long_wavelengths": 0.325, "birefringence_at_589_nm": 0.471, "abbe_number": 8.5, "onset_of_direct_absorption_at_1_per_μm_eV": 2.87, "onset_above_band_gap_eV": 0.1, "onset_of_direct_absorption_at_10_per_μm_eV": 3.18, "direct_absorption_at_589_nm_per_μm": 0, "efficiency_of_an_ideal_solar_cell_0.5_μm_thick_by_direct_absorption_percent": 6.2}, "ground_state": {"method": "r²SCAN+rVV10", "program": "dft", "energy_above_hull_meV_per_atom": 7, "magnetic_order": "none"}, "notes_on_the_results": {"notes": ["Every transition is moved up by 0.61 eV, which makes the least direct gap 2.78 eV, as in HSE06. That is also its band gap, to within 0.02 eV.", "The transition across r²SCAN+rVV10's least direct gap, at Γ, is forbidden or nearly so: its Kane energy 2|p|²/m is under 0.01 eV. The first transition at that point whose mean Kane energy is 1 eV or more lies 0.11 eV higher.", "Some polarisation reaches 1 per μm at 2.83 eV, and at 3.77 eV all of them do, a spread of 0.94 eV. By axis, it is first reached at 3.55 eV along a, 3.77 eV along b and 2.83 eV along c.", "Up to 10 eV, the mean ε₂, smoothed by 0.1 eV, has peaks of 3.2 at 4.0 eV, 9.2 at 5.0 eV and 2.8 at 8.0 eV.", "Sunlight (AM1.5G) offers 3.3 mA/cm² above the band gap of 2.77 eV, of which a film 500 nm thick on a mirror, with no reflection at its front, absorbs 2.7. With only the radiative loss of a perfect absorber with that gap, a film's efficiency would be 6.2%.", "Spin–orbit coupling, which is left out, narrows the band gap by 0.09 eV, and may move the onsets by as much. The Abbe number would be lower, with the edge so near to blue light."]}, "run_times": {"this_property": ["HSE06 single point with band energies (6 atoms, 36 k-points, bands at 3 k-points): 25 s on 16 vCPUs (Intel Xeon).", "r²SCAN+rVV10 single point with independent-particle optics (6 atoms, 72 k-points, 84 bands, k·p interpolation between the k-points): 43 s on 4 vCPUs (Intel Xeon).", "r²SCAN+rVV10 single point with independent-particle optics (6 atoms, 72 k-points, 1 k-point for the optics, 14 empty bands): 24 s on 4 vCPUs (Intel Xeon).", "Together these used 11 vCPU-minutes."]}}